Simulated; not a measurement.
{"formula": "InAlIrO6", "space_group": "P-31c", "property": "band gap and magnetic moments under pressure", "method": {"name": "r²SCAN, from cells of slightly less and more volume with the shape and atoms relaxed, at 0 K", "program": "dft", "known_error": "In our tests of r²SCAN on nine mostly stiff crystals without moments, the gap's dE/d ln V was on average 1.0 eV from the measured one and its dE/dP 7 meV per GPa, though a soft crystal's error per GPa can be many times that, and those tests say nothing of a magnet's slopes."}, "notes": ["The slopes leave out spin–orbit coupling, which can change them.", "The remaining notes are on the crystal's structure and ground state.", "The magnetic orders were compared without spin–orbit coupling, which is strong on Ir, and can change which is lowest.", "r²SCAN can choose the wrong magnetic order, or give one to a crystal that really has none."], "caution": "Some of these results are doubtful; see the notes after them.", "structure": {"cell": {"a": 4.991, "c": 9.112}, "sites": [["In", "2b", 0, 0, 0], ["Al", "2c", "1/3", "2/3", 0.25], ["Ir", "2d", "2/3", "1/3", 0.25], ["O", "12i", 0.0054, 0.3606, 0.1373]], "relaxed_in": "r²SCAN", "starting_structure": "a calculated one from the Alexandria database"}, "values": {"gap_slope_with_pressure_meV_per_GPa": -3.4, "gap_slope_with_log_volume_eV": 0.61, "least_direct_gap_slope_with_log_volume_eV": 0.63, "log_moment_slope_with_log_volume": 0.2, "hydrostatic_bulk_modulus_GPa": 177}, "ground_state": {"method": "r²SCAN", "program": "dft", "energy_above_hull_meV_per_atom": 42, "band_gap_eV": 0.59, "band_gap_with_spin_orbit_eV": 0.52, "magnetic_order": "antiferromagnetic", "kind_of_order_is_decided_in_this_method": false}, "notes_on_the_results": {"notes": ["With 2% less and more volume (steps of 0.02 in ln V), and the shape and atoms relaxed, in the same magnetic order, the pressure changes by +3.70 and −3.38 GPa, which is a bulk modulus of 177 GPa. Each 1% of volume changes a by 0.22% and c by 0.56%.", "The r²SCAN gap changes by −13 meV when squeezed and by +12 meV when stretched, so dE/d ln V is 0.61 eV and dE/dP is −3.4 meV per GPa.", "The least direct gap changes by −12 meV when squeezed and by +13 meV when stretched, so its dE/d ln V is 0.63 eV and its dE/dP is −3.6 meV per GPa.", "The integral of the spin density's size, which is 0.30 μB per atom, changes by −0.42% when squeezed and by +0.38% when stretched, so d ln m/d ln V is 0.20.", "A slope of under 1 eV in the volume is within the method's error, so even its sign is unsure.", "The remaining notes are on the crystal's structure and ground state.", "The magnetic order is undecided, since the states that were compared may fill their orbitals differently.", "Without a U, the gap in r²SCAN of a compound with moments on an open d shell can be several times too narrow."]}, "run_times": {"this_property": ["r²SCAN relaxation in a fixed cell, 7 runs (36 atoms, 96 k-points, spin-polarised): from 34 s (2 steps) to 59 s (5 steps) on 16 vCPUs (AMD EPYC), summing to 5.7 min.", "r²SCAN single point with band energies, 3 runs (36 atoms, 96 k-points, bands at 59 k-points, spin-polarised): 33 to 44 s each on 16 vCPUs (AMD EPYC), summing to 2.0 min.", "Together these used 2.1 vCPU-hours."]}}